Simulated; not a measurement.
{"formula": "NaH2ICl8", "space_group": "C2/m", "property": "Bader charges", "method": {"name": "r²SCAN+rVV10, with Bader's analysis of the density", "program": "our DFT code", "known_error": "In our tests on over 100 crystals, our DFT code's and VASP's mean charges of an element differed by 0.01 e in the median, and by about 0.3 e at most, in perchlorates, where our DFT code's match a calculation with all the electrons."}, "notes": ["Sites are numbered by element in the order of the structure's list, and are given only where an element's atoms differ by 0.05 e or more.", "A Bader charge is not an oxidation state: in a salt it's usually smaller, and in an alloy it also counts how the atoms share the space.", "Our own script averages the atoms' charges, and gives any maximum of the density on a bond between two like atoms of a non-metal or metalloid to those atoms.", "The values leave out spin–orbit coupling.", "The remaining notes are on the crystal's structure and ground state.", "The gap of a halide in r²SCAN+rVV10 is typically 25 to 35% too narrow, by our tests.", "With spin–orbit coupling a gap in r²SCAN+rVV10 is usually too narrow, so it needn't be nearer the real one than the gap without."], "caution": "The crystal's structure or ground state is in some doubt; see the notes after the results.", "values": {"mean_charges_e": {"Na": 0.88, "H": 0.36, "I": 1.8, "Cl": -0.42}, "charges_of_unlike_sites_e": {"Cl1": -0.42, "Cl2": -0.37, "Cl3": -0.45}, "mean_basin_volumes_Å3": {"Na": 9.3, "H": 3.9, "I": 16.9, "Cl": 32.3}}, "structure": {"cell": {"a": 10.067, "b": 7.525, "c": 7.764, "beta": 91.74}, "sites": [["Na", "2a", 0, 0, 0], ["H", "4i", 0.2781, 0, 0.8128], ["I", "2c", 0, 0, 0.5], ["Cl", "4i", 0.2467, 0, 0.5101], ["Cl", "4i", 0.2825, 0, 0.9804], ["Cl", "8j", 0.0016, 0.2355, 0.7278]], "relaxed_in": "r²SCAN+rVV10", "starting_structure": "a calculated one from the Alexandria database"}, "ground_state": {"method": "r²SCAN+rVV10", "program": "our DFT code", "energy_above_hull_meV_per_atom": 14, "magnetic_order": "none"}, "notes_on_the_results": {"notes": ["The remaining notes are on the crystal's structure and ground state.", "The crystal's relaxation moved far from the starting structure.", "The crystal's relaxation began in space group P-1 with 12 atoms in the primitive cell, and ended within 0.03 Å of the higher symmetry of space group C2/m."]}, "run_times": {"this_property": ["Our DFT code, r²SCAN+rVV10 single point with Bader charges (12 atoms, 144 k-points): 12 s on 16 vCPUs (Intel Xeon)."]}}